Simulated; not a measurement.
{"material": "amorphous SiO₂/largely crystalline HfO₂ with an oxide layer of 50% Ga and 50% Ti", "family": "dipole layers between amorphous silica and largely crystalline hafnia", "design": {"dopant": "Ga", "codopant": "Ti", "share": 50}, "added_cations_1e14_per_cm2": {"Ga": 3.63, "Ti": 3.63}, "method": "Learned potentials made this structure. NEP89 quenched the two films, and PET-MAD relaxed them, and then, with every mass set to 25 u, melted the middle of the stack at 5000 K, held it at 3200 K for 4.5 ps, cooled it to 1400 K in 9 ps and then to 100 K, and relaxed it. r²SCAN at 500 eV (PAW, Γ point, dipole correction) then relaxed it for up to 12 steps, towards 0.12 eV/Å. Atoms tagged 0 stayed where the potentials put them, and those tagged 2 moved as one body. The undoped stacks' and crystalline oxides' values were calculated beforehand in the DFT code, with the same PAW files. A threshold shift is the vacuum step of a blank, which is the same stack with a layer of HfO₂, less this stack's.", "check_against_measurements": "This method missed its check: for six elements, differences between mean shifts were 0.32 V off, where 0.25 was allowed and predicting no change gives 0.44. That supports a large change's direction, and not its size. The other quantities are unchecked. No measured shift was compared for Ga. Measured with Ti alone, in other stacks: about +0.25 V for 1 nm of its oxide (Maeng et al., Applied Physics Letters 96, 082905, 2010).", "limits": "There is no silicon channel, gate metal or fixed charge, and the layer was put at the interface by hand. The potentials have no explicit long-range electrostatics. PET-MAD's energies favour large dipoles more than r²SCAN's do, so it probably exaggerates differences between layers. The slab's free faces can set its gap. The melt's height is fixed by an assumed volume for each oxide, which the added thickness mostly repeats.", "note": "This is one small glass. Its step scatters from glass to glass by 0.6 to 1.2 V, depending on the layer, so only the mean of many is a prediction. A state's shares are as the DFT code divides it among the atoms, and another division would give other shares.", "zero_of_the_shifts": "The blank only adds HfO₂ to HfO₂, which should shift nothing, yet its vacuum step lies 0.26 ± 0.05 V from that of the stack with no layer, for an unknown cause. So the zero of these shifts is unsure by about that much, and those from the blank were mostly more negative than the measured ones.", "threshold_shift_of_all_cells_V": {"mean": 0.102, "standard_error": 0.063, "cells": 127, "mean_from_the_stack_with_no_layer": 0.364}, "r2SCAN": {"vacuum_step_hafnia_less_silica_eV": -2.202, "slab_gap_eV": 3.649, "highest_filled_state_shares": {"O": 0.95, "Si": 0.03, "Hf": 0.0, "Ti": 0.0, "Ga": 0.01}, "lowest_empty_state_shares": {"O": 0.21, "Si": 0.0, "Hf": 0.07, "Ti": 0.71, "Ga": 0.01}, "threshold_shift_V": 0.926, "largest_force_left_eV_per_angstrom": 0.091, "dopants": {"Ga": {"effective_coordination_number": 3.89, "oxygen_bond_angstrom": 1.862, "share_of_its_oxygens_on_Si": 0.38, "share_of_its_oxygens_on_Hf": 0.69}, "Ti": {"effective_coordination_number": 3.95, "oxygen_bond_angstrom": 1.856, "share_of_its_oxygens_on_Si": 0.25, "share_of_its_oxygens_on_Hf": 0.69}}, "Si_O_Si_bridges": 41, "oxygens_on_one_Si": 14, "O_O_bonds": 0}, "structure_from_the_learned_potentials": {"cell_angstrom": [10.5, 10.5, 29.0], "elements": "O O O O O O Si O Si Si Si O O O O O Si Si Si O O O O O O Si Si Si O O O Si O O O O Si O O O O Si O O O O Si Si O O Si Si O O Si O O O O O Si Si Si Si O O O Si O O O Si O O Hf O O Hf Hf Hf O O O Hf O O O O Hf O O O Hf O O Hf O O O O Hf O Hf O O Hf O O O O O O Hf Hf Hf O Hf Hf O O O Hf Hf O Hf O O O Hf O Hf O O O O O O O O Hf Hf O O Hf O O O O Ti Ga O Ti Ga O O O Ga O Ti O Ti Ga O O O O", "tags": "0100011001001011101011011001110111101000011011110111000011000001101010102222111211211221221221212221112212222111221111111222111212112121212222111111111111111111111111", "positions_angstrom": [[2.609, 7.785, 8.356], [7.42, 2.884, 11.323], [5.663, 5.964, 8.573], [4.306, 8.141, 6.408], [8.296, 1.01, 6.245], [8.256, 8.175, 11.897], [7.995, 9.708, 11.377], [8.242, 5.737, 7.568], [5.286, 4.387, 8.507], [8.795, 3.837, 11.527], [10.488, 8.053, 6.522], [6.395, 3.799, 7.498], [4.431, 3.22, 11.854], [2.153, 3.563, 5.788], [5.594, 3.838, 9.912], [1.109, 9.668, 9.669], [2.976, 4.002, 11.671], [8.825, 5.439, 6.082], [1.285, 8.113, 9.237], [3.838, 4.085, 7.845], [2.671, 8.108, 12.863], [3.14, 5.631, 11.88], [0.274, 1.742, 6.078], [5.386, 1.222, 10.504], [8.298, 1.481, 14.672], [6.728, 1.001, 6.575], [0.624, 3.317, 6.322], [9.304, 1.253, 15.904], [7.707, 6.886, 9.841], [9.364, 10.45, 10.854], [6.477, 1.127, 8.203], [5.885, 0.16, 9.356], [2.318, 3.418, 13.058], [6.973, 9.727, 10.108], [6.45, 3.786, 13.499], [6.797, 8.0, 7.592], [0.657, 3.304, 9.534], [1.538, 8.068, 6.004], [9.853, 0.628, 8.272], [2.889, 5.972, 6.333], [6.051, 10.086, 6.151], [1.978, 6.825, 12.091], [0.774, 1.732, 9.956], [4.785, 4.361, 5.428], [0.254, 7.552, 15.688], [2.005, 3.854, 10.354], [2.824, 3.795, 14.558], [10.493, 0.336, 9.724], [9.567, 6.902, 5.784], [9.734, 3.802, 10.169], [3.341, 8.723, 14.247], [7.615, 6.741, 11.437], [9.976, 4.324, 5.752], [4.895, 9.647, 8.473], [7.15, 6.618, 8.385], [6.222, 2.207, 5.591], [0.744, 6.211, 12.901], [1.416, 7.27, 10.613], [7.487, 4.775, 5.319], [0.604, 3.731, 7.876], [3.409, 4.463, 6.311], [5.507, 8.925, 7.154], [6.265, 3.812, 5.877], [5.789, 2.725, 11.02], [3.247, 7.558, 15.355], [0.049, 7.833, 8.174], [9.699, 3.479, 12.816], [2.859, 7.511, 6.773], [8.472, 5.421, 11.809], [9.984, 9.557, 6.173], [2.654, 10.088, 14.908], [9.77, 0.587, 6.665], [8.842, 3.646, 21.667], [1.849, 8.896, 21.674], [7.092, 10.31, 22.152], [3.592, 1.25, 23.681], [1.536, 3.408, 18.268], [1.635, 1.694, 19.337], [1.949, 5.175, 19.178], [5.344, 2.397, 23.255], [7.664, 9.01, 15.188], [4.098, 4.885, 14.615], [3.597, 8.942, 23.632], [9.191, 8.485, 16.345], [8.856, 4.222, 17.662], [1.845, 6.175, 21.864], [7.095, 6.501, 23.676], [4.635, 3.024, 17.832], [7.094, 5.06, 22.151], [1.844, 3.647, 21.67], [6.663, 6.199, 14.872], [5.347, 3.644, 21.668], [3.593, 10.309, 22.156], [4.575, 9.586, 17.391], [8.844, 8.894, 21.67], [1.932, 7.137, 16.749], [0.095, 6.501, 23.679], [5.342, 0.923, 21.867], [7.094, 1.252, 23.677], [10.045, 2.282, 19.461], [0.166, 4.096, 16.701], [5.377, 0.893, 18.726], [8.843, 2.398, 23.252], [3.595, 3.692, 23.626], [0.074, 4.929, 20.082], [1.846, 7.646, 23.256], [1.844, 0.924, 21.866], [0.093, 1.252, 23.679], [3.596, 6.499, 23.677], [3.981, 5.014, 19.93], [6.108, 7.791, 19.314], [3.462, 9.775, 19.943], [0.094, 10.311, 22.155], [3.594, 5.06, 22.151], [8.808, 3.918, 19.614], [3.389, 2.1, 20.112], [5.226, 2.671, 19.729], [4.353, 1.115, 16.885], [8.278, 7.062, 17.562], [0.702, 5.78, 17.657], [0.07, 2.228, 16.03], [5.345, 7.647, 23.252], [1.844, 2.397, 23.254], [0.093, 8.942, 23.63], [1.464, 8.695, 19.578], [0.369, 0.0, 19.908], [7.366, 2.365, 19.677], [8.844, 0.921, 21.864], [7.611, 5.404, 16.459], [5.342, 8.895, 21.668], [8.313, 8.125, 19.476], [7.273, 9.989, 19.998], [5.345, 6.172, 21.862], [2.518, 7.127, 18.909], [7.092, 8.943, 23.627], [6.494, 3.719, 16.132], [7.094, 3.694, 23.629], [8.947, 9.446, 18.163], [0.091, 3.694, 23.626], [0.094, 5.062, 22.152], [8.845, 7.647, 23.255], [8.845, 6.174, 21.865], [7.074, 5.103, 20.011], [8.664, 0.816, 19.137], [1.415, 8.973, 17.535], [3.462, 2.73, 15.606], [10.147, 10.315, 15.802], [3.152, 5.33, 17.21], [4.592, 4.46, 16.63], [5.512, 6.048, 19.376], [8.422, 1.29, 17.26], [6.484, 10.002, 14.267], [6.817, 2.535, 14.799], [10.262, 7.738, 19.77], [5.72, 1.004, 15.267], [9.352, 5.001, 15.304], [1.473, 10.341, 16.271], [2.348, 0.938, 17.544], [5.092, 9.534, 19.096], [5.78, 5.581, 17.58], [5.734, 5.405, 13.598], [10.425, 4.869, 13.758], [4.915, 9.126, 13.968], [7.229, 10.405, 12.643], [6.162, 6.446, 12.114], [1.421, 4.499, 15.086]]}, "structure_after_r2SCAN": {"cell_angstrom": [10.5, 10.5, 29.0], "elements": "O O O O O O Si O Si Si Si O O O O O Si Si Si O O O O O O Si Si Si O O O Si O O O O Si O O O O Si O O O O Si Si O O Si Si O O Si O O O O O Si Si Si Si O O O Si O O O Si O O Hf O O Hf Hf Hf O O O Hf O O O O Hf O O O Hf O O Hf O O O O Hf O Hf O O Hf O O O O O O Hf Hf Hf O Hf Hf O O O Hf Hf O Hf O O O Hf O Hf O O O O O O O O Hf Hf O O Hf O O O O Ti Ga O Ti Ga O O O Ga O Ti O Ti Ga O O O O", "tags": "0100011001001011101011011001110111101000011011110111000011000001101010102222111211211221221221212221112212222111221111111222111212112121212222111111111111111111111111", "positions_angstrom": [[2.609, 7.785, 8.356], [7.374, 2.783, 11.267], [5.663, 5.964, 8.573], [4.306, 8.141, 6.408], [8.296, 1.01, 6.245], [8.148, 8.101, 11.917], [7.948, 9.634, 11.351], [8.242, 5.737, 7.568], [5.286, 4.387, 8.507], [8.708, 3.755, 11.452], [10.488, 8.053, 6.522], [6.395, 3.799, 7.498], [4.248, 3.158, 11.686], [2.153, 3.563, 5.788], [5.63, 3.855, 9.918], [1.11, 9.67, 9.673], [2.83, 3.963, 11.589], [8.825, 5.439, 6.082], [1.279, 8.117, 9.22], [3.838, 4.085, 7.845], [2.504, 8.09, 12.785], [3.053, 5.582, 11.898], [0.274, 1.742, 6.078], [5.352, 1.192, 10.492], [8.069, 1.433, 14.506], [6.728, 1.001, 6.575], [0.624, 3.317, 6.322], [9.074, 1.144, 15.719], [7.745, 6.835, 9.833], [9.339, 10.358, 10.856], [6.477, 1.127, 8.203], [5.882, 0.151, 9.346], [2.13, 3.312, 12.917], [6.964, 9.685, 10.062], [6.148, 3.622, 13.284], [6.797, 8.0, 7.592], [0.555, 3.294, 9.503], [1.538, 8.068, 6.004], [9.853, 0.628, 8.272], [2.889, 5.972, 6.333], [6.051, 10.086, 6.151], [1.866, 6.776, 12.033], [0.682, 1.74, 10.01], [4.785, 4.361, 5.428], [0.007, 7.391, 15.463], [1.869, 3.92, 10.283], [2.572, 3.671, 14.427], [10.461, 0.315, 9.735], [9.567, 6.902, 5.784], [9.608, 3.794, 10.074], [3.185, 8.659, 14.167], [7.539, 6.666, 11.412], [9.976, 4.324, 5.752], [4.895, 9.647, 8.473], [7.15, 6.618, 8.385], [6.222, 2.207, 5.591], [0.619, 6.156, 12.805], [1.357, 7.212, 10.55], [7.487, 4.775, 5.319], [0.604, 3.731, 7.876], [3.409, 4.463, 6.311], [5.507, 8.925, 7.154], [6.265, 3.812, 5.877], [5.719, 2.705, 11.007], [3.058, 7.463, 15.238], [0.049, 7.833, 8.174], [9.644, 3.374, 12.706], [2.859, 7.511, 6.773], [8.375, 5.336, 11.844], [9.984, 9.557, 6.173], [2.527, 10.027, 14.867], [9.77, 0.587, 6.665], [8.524, 3.526, 21.462], [1.531, 8.776, 21.469], [6.774, 10.19, 21.947], [3.274, 1.13, 23.476], [1.246, 3.294, 18.114], [1.34, 1.585, 19.184], [1.636, 5.074, 18.996], [5.026, 2.277, 23.05], [7.434, 8.899, 15.097], [3.863, 4.732, 14.508], [3.279, 8.822, 23.427], [8.993, 8.369, 16.19], [8.577, 4.094, 17.458], [1.527, 6.055, 21.659], [6.777, 6.381, 23.471], [4.369, 2.873, 17.65], [6.775, 4.94, 21.946], [1.526, 3.527, 21.464], [6.397, 6.043, 14.646], [5.029, 3.524, 21.463], [3.275, 10.189, 21.95], [4.288, 9.425, 17.208], [8.525, 8.774, 21.465], [1.662, 7.013, 16.548], [-0.223, 6.381, 23.473], [5.024, 0.803, 21.661], [6.776, 1.132, 23.472], [9.744, 2.169, 19.283], [-0.105, 3.968, 16.524], [5.066, 0.734, 18.551], [8.525, 2.278, 23.047], [3.277, 3.572, 23.421], [-0.253, 4.813, 19.882], [1.528, 7.526, 23.051], [1.526, 0.804, 21.661], [-0.225, 1.132, 23.474], [3.278, 6.379, 23.472], [3.665, 4.918, 19.74], [5.82, 7.659, 19.135], [3.141, 9.658, 19.744], [-0.224, 10.191, 21.95], [3.276, 4.94, 21.945], [8.499, 3.785, 19.407], [3.098, 1.975, 19.96], [4.933, 2.505, 19.539], [4.06, 0.969, 16.695], [8.028, 6.94, 17.374], [0.428, 5.659, 17.464], [-0.128, 2.082, 15.871], [5.027, 7.527, 23.047], [1.526, 2.277, 23.049], [-0.225, 8.822, 23.425], [1.164, 8.585, 19.368], [0.058, -0.11, 19.72], [7.069, 2.23, 19.478], [8.526, 0.801, 21.659], [7.352, 5.298, 16.26], [5.024, 8.775, 21.462], [8.025, 7.988, 19.276], [6.976, 9.856, 19.801], [5.027, 6.052, 21.657], [2.221, 7.028, 18.709], [6.773, 8.823, 23.422], [6.236, 3.62, 15.951], [6.776, 3.574, 23.423], [8.683, 9.322, 17.996], [-0.227, 3.574, 23.42], [-0.224, 4.942, 21.946], [8.526, 7.527, 23.05], [8.527, 6.054, 21.659], [6.777, 4.992, 19.811], [8.385, 0.68, 18.963], [1.055, 8.851, 17.316], [3.167, 2.571, 15.455], [9.895, 10.197, 15.581], [2.883, 5.199, 17.047], [4.327, 4.335, 16.466], [5.21, 5.924, 19.175], [8.203, 1.167, 17.079], [6.304, 9.912, 14.152], [6.553, 2.429, 14.636], [9.979, 7.619, 19.6], [5.495, 0.897, 15.136], [9.093, 4.906, 15.125], [1.201, 10.276, 16.106], [2.07, 0.804, 17.427], [4.786, 9.385, 18.908], [5.518, 5.472, 17.389], [5.466, 5.287, 13.37], [10.216, 4.846, 13.61], [4.75, 9.029, 13.851], [7.119, 10.331, 12.579], [6.034, 6.345, 11.949], [1.184, 4.406, 14.948]]}, "run_times": ["melt and quench of 2 cells with the learned potential PET-MAD, 64 runs (166 atoms): 3,446 to 5,649 s each on 4 vCPUs (AMD EPYC).", "r²SCAN relaxation, 128 runs (166 atoms): 92 to 744 s each on 16 vCPUs (AMD EPYC, Intel Xeon).", "HSE06 single point, 4 runs (166 atoms): 446 to 1,304 s each on 16 vCPUs (AMD EPYC, Intel Xeon)."]}